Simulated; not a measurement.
{"formula": "Ca2BiScO6", "space_group": "P2_1/c", "property": "vacancy", "of": {"defect": "Sc vacancy", "charge": 0}, "method": {"name": "r²SCAN supercell, relaxed in a fixed cell", "program": "dft", "known_error": "In 25 pure metals the vacancy's energy was 0.3 eV from the measured one on average and up to 1.1 eV off, and five vacancies other than O's in compounds with a gap were 0.2 to 1.1 eV too low; no alloy or metallic compound was checked, and of magnetic compounds only two oxides, whose O vacancies were 0.3 and 0.9 eV too high."}, "notes": ["It is in a supercell of 80 atoms that repeats every 11.1 Å.", "In the compound the chemical potential of Sc is at most its element's, and wherever it is lower, the vacancy costs less by as much.", "Only the neutral defect was calculated, though in a crystal with a gap a charged one may cost less.", "The values leave out spin–orbit coupling.", "The remaining notes are on the crystal's structure and ground state.", "The gap in r²SCAN is typically 20 to 30% too narrow, by our tests."], "structure": {"cell": {"a": 5.57, "b": 5.769, "c": 9.739, "beta": 124.76}, "sites": [["Ca", "4e", 0.2655, 0.0553, 0.7502], ["Bi", "2a", 0, 0, 0], ["Sc", "2d", 0.5, 0, 0.5], ["O", "4e", 0.1396, 0.0437, 0.2495], ["O", "4e", 0.2542, 0.7001, 0.0583], ["O", "4e", 0.3605, 0.2, 0.0573]], "relaxed_in": "r²SCAN", "starting_structure": "a calculated one from the Alexandria database"}, "values": {"formation_energy_with_its_atom_put_in_its_element_eV": 13.8, "the_same_with_no_atom_moved_eV": 15.83, "element_as": "hcp Sc (space group P6_3/mmc, ferromagnetic in r²SCAN, unlike the real metal; the moments lower that metal by about 40 meV per Sc atom)", "change_of_net_moment_muB": 1.0}, "ground_state": {"method": "r²SCAN", "program": "dft", "energy_above_hull_meV_per_atom": 0, "magnetic_order": "none"}, "notes_on_the_results": {"notes": ["Relaxing moves the nearest atoms: 6 O by between 0.61 Å inwards and 0.19 Å outwards. That counts only the distance from the site, and the whole move is up to 1.25 Å. The distances that shorten by 0.4 Å or more, to under 3.6 Å, are 1 O–O from 2.91 to 1.32 Å, 1 Ca–O from 2.85 to 2.43 Å, 1 Ca–O from 4.51 to 3.37 Å, 1 Bi–O from 3.96 to 3.04 Å, 1 O–O from 3.04 to 2.58 Å, 1 O–O from 3.72 to 2.96 Å and 1 more, which may include new bonds.", "The crystal's gap in r²SCAN is 2.69 eV, and the vacancy leaves 1.0 electrons in it, about 0.4 eV above the valence band, and 1.0 empty states in it, about 1.4 eV above the valence band, and 2.0 empty states in it, about 2.4 eV above the valence band. Further filled levels lie up to about 0.3 eV above the valence band.", "A learned potential (PET-OMat) gave DFT its first guess. It also pushed the atoms around this vacancy to look for other minima, and the lowest that it reached in that way led DFT to the form that counts. Such a search can miss a still lower one. Seven further starting structures for DFT had a new bond between two of the vacancy's anions, or one anion moved into the empty site. Those gave no clearly lower form. Also relaxed: the same site from a starting structure with bonded anions, 0.10 eV higher (its largest move is O's 1.44 Å, its shortest new contact is O–O at 1.33 Å and its highest filled level lies about 0.5 eV above the valence band); the same site from a starting structure with bonded anions, 0.14 eV higher (its largest move is O's 1.58 Å, its shortest new contact is O–O at 1.32 Å and its highest filled level lies about 0.6 eV above the valence band); the same site from a starting structure with bonded anions, 0.25 eV higher (its largest move is O's 1.32 Å, its shortest new contact is O–O at 1.32 Å and its highest filled level lies about 0.5 eV above the valence band); the same site from a starting structure with an anion in the empty site, 1.03 eV higher; the same site from its first guess, 1.19 eV higher."]}, "run_times": {"this_property": ["The learned potential PET-OMat, relaxations of a supercell with a vacancy (79 atoms, 1 defect position): 50 s on 16 vCPUs (Intel Xeon).", "r²SCAN relaxation in a fixed cell, 21 runs (6 k-points): from 28 s (79 atoms, 4 steps) to 87 s (79 atoms, 13 steps) on 16 vCPUs, summing to 22 min.", "r²SCAN single point, 26 runs (79 atoms, spin-polarised): from 28 s (6 k-points) to 1.7 min (16 k-points) on 16 vCPUs, summing to 19 min.", "r²SCAN single point, 2 runs (20 atoms): 14 s (24 k-points) and 17 s (64 k-points) on 4 vCPUs.", "Together these used 11 vCPU-hours.", "Its runs, timed or not, include those on the perfect crystal, but not any shared ones behind its element's energy."]}}